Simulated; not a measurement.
{"formula": "Cs2PbNb6Cl18", "space_group": "R-3", "property": "effective masses", "method": {"name": "r²SCAN+rVV10 without spin–orbit coupling or phonons, as the bare bands' conductivity masses, averaged over each edge's carriers at 300 K", "program": "The DFT code and BoltzTraP2 26.3.1"}, "notes": ["A carrier's mass is the harmonic mean over directions.", "The distance to the next band is the least at one k-point, among the states within 0.1 eV of the edge.", "A density-of-states mass gives the effective density of states at 300 K, and can lie under the conductivity mass where a band isn't parabolic.", "Spin–orbit coupling on its heavy atoms can change the masses markedly.", "Coordinates of k are in the reciprocal axes of the conventional cell."], "caution": "Some of these results are doubtful; see the notes after them.", "values": {"electron_mass_mₑ": 20, "electron_masses_by_direction_mₑ": {"in the ab plane": 18, "along c": 26}, "electron_density_of_states_mass_mₑ": 19, "effective_density_of_conduction_states_at_300_K_per_cm3": 2e+21, "conduction_bottom_at": "near k = (0.29, −0.19, 0.83)", "distance_to_the_next_conduction_band_eV": 0.0, "hole_mass_mₑ": 8.9, "hole_masses_by_direction_mₑ": {"in the ab plane": 14, "along c": 5.1}, "hole_density_of_states_mass_mₑ": 5.2, "effective_density_of_valence_states_at_300_K_per_cm3": 2.9e+20, "valence_top_at": "zone-boundary point k = (0, 0, 1.5)", "distance_to_the_next_valence_band_eV": 0.88}, "structure": {"cell": {"a": 9.451, "c": 26.162}, "sites": [["Cs", "6c", 0, 0, 0.2771], ["Pb", "3a", 0, 0, 0], ["Nb", "18f", 0.0347, 0.1934, 0.5454], ["Cl", "18f", 0.0303, 0.2625, 0.9364], ["Cl", "18f", 0.0405, 0.2286, 0.3924], ["Cl", "18f", 0.0629, 0.2526, 0.166]], "relaxed_in": "r²SCAN+rVV10", "starting_structure": "a measured one from the Crystallography Open Database"}, "ground_state": {"method": "r²SCAN+rVV10", "program": "dft", "energy_above_hull_meV_per_atom": 0, "magnetic_order": "none"}, "notes_on_the_results": {"notes": ["The remaining notes are on the crystal's structure and ground state.", "Spin–orbit coupling narrows the gap in r²SCAN+rVV10 little, if at all. In our tests on such compounds of Pb, Bi or Po, that gap was typically 20 to 30% narrower than HSE06's, which may itself be too wide."], "on_the_method": {"known_error": "We have no test on bands as narrow as its electrons' and holes', whose masses depend strongly on the functional, and whose real carriers often hop as small polarons."}}, "run_times": {"this_property": ["r²SCAN+rVV10 single point with band energies, 5 runs (27 atoms, 16 k-points): from 7 s (bands at 3 k-points) to 84 s (bands at 320 k-points) on 16 vCPUs, summing to 3.5 min.", "r²SCAN+rVV10 single point with band energies (27 atoms, 16 k-points, bands at 1 k-point): 21 s on 4 vCPUs (AMD EPYC).", "BoltzTraP2, band interpolation and Boltzmann transport (27 atoms, 9 bands, 126 irreducible k-points): 4 s on 4 vCPUs (AMD EPYC).", "Together these used 58 vCPU-minutes."]}}